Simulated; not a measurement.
{"formula": "Ba3TmRu2O9", "space_group": "P6_3/mmc", "property": "effective masses", "method": {"name": "r²SCAN without spin–orbit coupling or phonons, as the bare bands' conductivity masses, averaged over each edge's carriers at 300 K", "program": "Our DFT code and BoltzTraP2 26.3.1", "known_error": "We have no test on magnets or on bands as narrow as its electrons' and holes', whose masses depend strongly on the functional, and whose real carriers often hop as small polarons."}, "notes": ["A carrier's mass is the harmonic mean over directions.", "The distance to the next band is the least at one k-point, among the states within 0.1 eV of the edge.", "Real 4f levels, which are left out, can lie within the gap, and then take the place of a band edge.", "The moments are held in their order, which a real crystal may have lost at 300 K. Another order, even of nearly the same energy, can halve or double a heavy mass.", "Values are capped at 50 mₑ. A heavier mass is only rough, and the interpolation's noise can make it far too light.", "The remaining notes are on the crystal's structure and ground state.", "Tm is calculated as trivalent, with its 4f electrons held in the core, so their moment and levels are left out. Its PAW file is pslibrary's, regenerated with an added f projector that was set by agreement with VASP.", "Tm's empty 4f level may really lie below the conduction band, and narrow the gap.", "r²SCAN can choose the wrong magnetic order, or give one to a crystal that really has none."], "caution": "Some of these results are doubtful; see the notes after them.", "structure": {"cell": {"a": 5.886, "c": 14.348}, "sites": [["Ba", "2b", 0, 0, 0.25], ["Ba", "4f", "1/3", "2/3", 0.096], ["Tm", "2a", 0, 0, 0], ["Ru", "4f", "1/3", "2/3", 0.6609], ["O", "6h", 0.5111, 0.0222, 0.25], ["O", "12k", 0.1746, 0.3492, 0.5872]], "relaxed_in": "r²SCAN", "starting_structure": "a measured one from the Crystallography Open Database"}, "values": {"electron_mass_mₑ": 9.5, "electron_masses_by_direction_mₑ": {"in the ab plane": 6.6, "along c": "over 50"}, "electron_density_of_states_mass_mₑ": 15, "effective_density_of_conduction_states_at_300_K_per_cm3": 1.4e+21, "conduction_bottom_at": "A", "distance_to_the_next_conduction_band_of_its_spin_eV": 0.0, "hole_mass_mₑ": 4.2, "hole_masses_by_direction_mₑ": {"in the ab plane": 2.9, "along c": "over 50"}, "hole_density_of_states_mass_mₑ": 5.8, "effective_density_of_valence_states_at_300_K_per_cm3": 3.5e+20, "valence_top_at": "K", "distance_to_the_next_valence_band_of_its_spin_eV": 0.1}, "ground_state": {"method": "r²SCAN", "program": "our DFT code", "energy_above_hull_meV_per_atom": 0, "magnetic_order_without_4f_moments": "antiferromagnetic"}, "notes_on_the_results": {"notes": ["Electrons, whose edge lies at A: 6.58 mₑ in the ab plane and 98 along c, with a harmonic mean of 9.55. Their density-of-states mass, with all bands and valleys, is 14.6 mₑ. Two bands of one spin meet at the edge.", "Holes, whose edge lies at K: 2.85 mₑ in the ab plane and over 160 along c, with a harmonic mean of 4.24. Their density-of-states mass, with all bands and valleys, is 5.82 mₑ. At the edge's own wavevector, the next band of its spin lies 0.22 eV lower. Among the states within 0.1 eV of the edge, that vertical distance falls to about 0.10 eV.", "The gap of these bands, 0.65 eV, is well under HSE06's, 1.57, so their edges may be other states than the real ones, or have other shapes.", "The remaining notes are on the crystal's structure and ground state.", "Without a U, the gap in r²SCAN of a compound with moments on an open d shell can be several times too narrow.", "The ground state leaves out spin–orbit coupling, which is strong on Ru, and can change or remove the moments, and with them the order and any gap."]}, "run_times": {"this_property": ["Our DFT code, r²SCAN single point with band energies, 4 runs (30 atoms, 147 k-points, spin-polarised): from 43 s (bands at 16 k-points) to 4.5 min (bands at 320 k-points) on 16 vCPUs (AMD EPYC), summing to 11 min.", "BoltzTraP2, band interpolation and Boltzmann transport (30 atoms, 12 bands, 93 irreducible k-points): 4 s on 4 vCPUs (Intel Xeon).", "Together these used 2.9 vCPU-hours."]}}